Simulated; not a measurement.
{"formula": "Ca2InGaS5", "space_group": "Cmc2_1", "property": "large polarons", "method": {"name": "r²SCAN, by Fröhlich's model and Feynman's solution of it, from the band masses, the Born charges and the vibrations at Γ", "program": "dft", "known_error": "In our tests on six simple semiconductors and halides, the electrons' coupling lay within 20% of the value that follows from measurements in five (listed by Devreese, arXiv:cond-mat/0004497) and was half of it in CuCl (whose measured phonon we took from memory), and holes, edges of d or f bands and compounds of Pb, Bi or Po weren't tested."}, "notes": ["Spin–orbit coupling is left out. Where an edge is made of the levels of In, other than s levels, it can change that carrier's mass severalfold, and the other values change with the mass.", "Masses are in electron masses, at the polar phonons' energy from each band edge, and α is the Fröhlich coupling. The model leaves out short-range forces, which can trap a carrier whatever its α.", "Here k is in the reciprocal vectors of the cell that is given.", "The remaining notes are on the crystal's structure and ground state.", "The gap in r²SCAN is typically 20 to 30% too narrow, by our tests."], "caution": "Some of these results are doubtful; see the notes after them.", "values": {"electron_frohlich_coupling": 1.75, "electron_polaron_binding_meV": 57, "electron_polaron_mass_m_e": 0.64, "hole_frohlich_coupling": null, "hole_polaron_binding_meV": null, "hole_polaron_mass_m_e": null, "mean_longitudinal_polar_phonon_meV": 32}, "structure": {"cell": {"a": 3.775, "b": 17.378, "c": 11.868}, "sites": [["Ca", "4a", 0, 0.1084, 0], ["Ca", "4a", 0, 0.1234, 0.3584], ["In", "4a", 0, 0.2175, 0.6403], ["Ga", "4a", 0, 0.4418, 0.2315], ["S", "4a", 0, 0.0451, 0.6221], ["S", "4a", 0, 0.2829, 0.9905], ["S", "4a", 0, 0.3153, 0.2895], ["S", "4a", 0, 0.3603, 0.6723], ["S", "4a", 0, 0.5006, 0.3976]], "relaxed_in": "r²SCAN", "starting_structure": "a calculated one from the Alexandria database"}, "ground_state": {"method": "r²SCAN", "program": "dft", "energy_above_hull_meV_per_atom": 37, "magnetic_order": "none"}, "notes_on_the_results": {"notes": ["ε∞ is 5.78 and ε₀ is 16.8, and 1/ε∞ − 1/ε₀, as a mean over directions, is 0.113. The longitudinal polar modes that screen most lie between 15 and 45 meV. One mean stands for them only roughly.", "Electrons, at the zone-boundary point k = (0, 1, 0): the conductivity mass is 0.43, and α uses ⟨√m⟩² = 0.52. Summed over the polar modes, α is 1.75, and with a mean phonon of 32 meV the length √(ħ/2mω) is 15.2 Å. The polaron is bound by 57.3 meV, and its mass is 0.64. With the band's anisotropy, the coupling is taken to add to the polaron's mass as α = 2.10 would in a round band. By direction and band, the masses run from about 0.20 to 1.3 or more, so one mass stands for them only roughly.", "Holes, at Γ: the conductivity mass is 0.78, and α uses ⟨√m⟩² = 1.5. Summed over the polar modes, α is 2.82, and with a mean phonon of 34 meV the length √(ħ/2mω) is 8.7 Å. The polaron is bound by 98.2 meV, and its mass is 3.0. With the band's anisotropy, the coupling is taken to add to the polaron's mass as α = 4.95 would in a round band. By direction and band, the masses run from about 0.25 to 19 or more, so one mass stands for them only roughly. None of these numbers for the holes counts as a value, since in r²SCAN another valley at a point near k = (0.19, 1, 0), or a flat stretch of the band, lies within 0.05 eV of their edge, and the model leaves that out."]}, "run_times": {"this_property": ["r²SCAN DFPT Γ-point phonons, permittivity and Born charges with their ground state (18 atoms, 81 k-points, further k-points of its own for the field's response): 1.9 min on 16 vCPUs (Intel Xeon).", "r²SCAN single point with band energies, 2 runs (18 atoms, 24 k-points, bands at 56 k-points): 10 to 14 s each on 16 vCPUs (AMD EPYC).", "r²SCAN single point with band energies, 2 runs (18 atoms, 24 k-points, bands at 10 k-points): 10 s each on 4 vCPUs (AMD EPYC).", "Together these used 38 vCPU-minutes."]}}